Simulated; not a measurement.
{"formula": "CaBi2Cu2O4Te2", "space_group": "I4/mmm", "property": "relaxed structure and formation energy", "method": {"name": "r²SCAN+rVV10", "program": "dft", "known_error": "On layered crystals in our tests, it missed measured formation enthalpies by 0.08 eV per atom and volumes by 1.9% on average. Its competing phases and elements may have used any of our builds. Put on one zero, their energies agreed within 0.13 meV per atom in nine of ten, but about one magnetic run in fifty ended in another state."}, "notes": ["A learned potential took the relaxation's first steps, and DFT finished it. No distortion of lower symmetry was looked for, except any that an order of spins or orbitals brings, so the crystal may be unstable against one.", "The hull is built from a list of measured and predicted phases of these elements, in the same method. Most of those were relaxed by a learned potential and then loosely by DFT, which in a few left the potential's cell as it was.", "In our tests the cohesive energies of 22 transition metals missed by 0.4 eV per atom on average, and a compound carries its elements' errors in proportion.", "Without spin–orbit coupling, which lowers free atoms of Tl, Pb, Bi and Po, the cohesive energy is too high.", "The states at the Fermi level are averaged over about 0.1 eV.", "Our list of phases has no other structure of this formula, so none was compared."], "values": {"formation_energy_eV_per_atom": -1.227, "energy_above_hull_meV_per_atom": 62, "cohesive_energy_eV_per_atom": 4.13, "band_gap_eV": 0.0, "states_at_fermi_level_per_eV_per_atom": 0.29, "unenhanced_sommerfeld_coefficient_mJ_per_K2_per_mol_of_atoms": 0.69, "density_g_per_cm3": 7.25, "volume_Å3_per_atom": 18.83, "magnetic_order": "none", "formation_energy_with_spin_orbit_eV_per_atom": -1.157, "band_gap_with_spin_orbit_eV": 0.0, "states_at_fermi_level_with_spin_orbit_per_eV_per_atom": 0.27, "dimensions_of_bonding": 2, "is_polar": false, "nearest_neighbours_Å": {"Bi–O": 2.17, "Ca–O": 2.43, "Cu–Te": 2.59}, "neighbours": {"Ca": "8 O at 2.43 Å [CaO₈ cube]", "Bi": "4 O at 2.17 Å [BiO₄, all to one side, with angles of 78 and 126°]", "Cu": "4 Te at 2.59 Å and 4 Cu at 2.73 Å [CuTe₄ tetrahedron, angles 97 to 116°]", "O": "2 Bi at 2.17 Å (126° apart) and 2 Ca at 2.43 Å", "Te": "4 Cu at 2.59 Å"}, "shortest_distances_of_other_pairs_Å": {"Ca–Bi": 3.67, "Ca–Ca": 3.87, "Bi–Bi": 3.87}, "lowest_mixture_of_other_formulas": [{"formula": "Bi2O2Te", "space_group": "I4/mmm", "share_of_atoms": 0.455, "formation_energy_eV_per_atom": -1.018, "structure_is_from": "the Materials Project"}, {"formula": "Ca3TeO6", "space_group": "P2_1/c", "share_of_atoms": 0.303, "formation_energy_eV_per_atom": -2.685, "structure_is_from": "the Materials Project"}, {"formula": "Cu7Te4", "space_group": "P-3m1", "share_of_atoms": 0.167, "formation_energy_eV_per_atom": -0.071, "structure_is_from": "OQMD"}, {"formula": "Cu", "share_of_atoms": 0.076}], "energy_above_that_mixture_meV_per_atom": 62}, "structure": {"cell": {"a": 3.865, "c": 27.731}, "sites": [["Ca", "2a", 0, 0, 0], ["Bi", "4e", 0, 0, 0.4117], ["Cu", "4d", 0, 0.5, 0.25], ["O", "8g", 0, 0.5, 0.0528], ["Te", "4e", 0, 0, 0.1879]], "relaxed_in": "r²SCAN+rVV10", "before_relaxation": {"source": "a calculated one from the Alexandria database", "space_group": "I4/mmm", "cell": {"a": 3.919, "c": 28.788}, "sites": [["Ca", "2a", 0, 0, 0], ["Bi", "4e", 0, 0, 0.4128], ["Cu", "4d", 0, 0.5, 0.25], ["O", "8g", 0, 0.5, 0.052], ["Te", "4e", 0, 0, 0.1897]]}}, "notes_on_the_results": {"notes": ["The values with spin–orbit coupling rest on a further run, with no atom moved. All the others leave it out. In our tests on four compounds of Pb, formation energies lay 0.12 eV per atom below measured enthalpies on average without the coupling, and 0.03 below with it. The coupling's change in the states at the Fermi level is only rough, above all near a band's edge, since its tetrahedra aren't corrected for the bands' curvature.", "Through its 8 O, Ca shares edges with 4 Ca and 8 Bi. Through its 4 O, Bi shares edges with 4 Ca, and corners with 4 Bi (Bi–O–Bi 126°). Through its 4 Te, Cu shares edges with 4 Cu, and corners with 4 Cu (Cu–Te–Cu 97°).", "The strongest bonds, judged by their lengths, form layers, and the shortest contact between those is Bi–Te at 3.89 Å.", "The formation energy is relative to fcc Ca, rhombohedral Bi, fcc Cu, O₂ molecules and trigonal Te.", "No lower state came from starting with parallel or opposed spins."]}, "run_times": {"relaxation_and_ground_state": ["The learned potential PET-MAD, first guess at the structure, which DFT may not use (11 atoms): 10 s on 4 vCPUs (AMD EPYC).", "r²SCAN+rVV10 single point, 3 runs (11 atoms): from 11 s (243 k-points, light settings) to 16 s (49 k-points, spin-polarised) on 4 vCPUs (AMD EPYC), summing to 40 s.", "r²SCAN+rVV10 single point, 7 runs (spin-polarised, light settings): from 6 s (11 atoms, 243 k-points) to 23 s (22 atoms, 100 k-points) on 16 vCPUs (AMD EPYC), summing to 85 s.", "r²SCAN+rVV10 relaxation, 2 runs (11 atoms): 14 s (200 k-points, 8 steps) and 14 s (484 k-points, 3 steps) on 16 vCPUs (AMD EPYC).", "r²SCAN+rVV10 single point with band energies (11 atoms, 200 k-points, bands at 119 k-points): 14 s on 16 vCPUs (AMD EPYC).", "r²SCAN+rVV10 single point with density of states (11 atoms, 144 k-points, 1,152-point k-mesh for the density of states): 14 s on 16 vCPUs (AMD EPYC).", "r²SCAN+rVV10+SOC single point with density of states (11 atoms, 144 k-points, 1,152-point k-mesh for the density of states): 36 s on 16 vCPUs (AMD EPYC).", "Together these used 51 vCPU-minutes."]}}